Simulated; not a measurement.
{"formula": "Na2Mn2Br7", "space_group": "C2/m", "property": "magnetic ordering temperature, exchange couplings and magnons", "method": {"name": "r²SCAN+U+rVV10 (U = 1.7 eV on Mn) fit to collinear orders' energies, with a classical Monte Carlo", "program": "The DFT code and UppASD 6.0.2", "known_error": "On oxides and fluorides with a U it was mostly too low, and came within a quarter of the measured ordering temperature for 7 of 9 in our first test but only 1 of 11 in a second, where it gave 0.1 to 2 times the measured one, and it was far too high for a ferromagnetic iodide."}, "notes": ["These values belong to the calculated collinear order, which may well not be the real one, and another order would have others.", "The couplings are from the energies of collinear orders, with the relaxed crystal held. 16 runs were made, in cells of up to 22 atoms. The k-meshes have 32 to 64 points.", "The Curie–Weiss temperature is much rougher than an ordering temperature, and can have the wrong sign where couplings compete.", "A coupling's neighbours are the number of such pairs that an atom of its first site has, on average.", "With the same couplings, quantum spins S would have mean-field and Curie–Weiss temperatures (S + 1)/S times as large as these classical ones.", "With a U the couplings and magnons may still be too strong. Classical spins order too low, which can hide that in the temperature.", "The remaining notes are on the crystal's structure and ground state.", "In our tests on five chlorides and bromides, the gap in r²SCAN with a U was up to 1.5 eV too narrow.", "r²SCAN+U+rVV10 can choose the wrong magnetic order, or give one to a crystal that really has none."], "caution": "Some of these results are doubtful; see the notes after them.", "structure": {"cell": {"a": 8.273, "b": 12.295, "c": 6.912, "beta": 94.65}, "sites": [["Na", "4g", 0, 0.3007, 0], ["Mn", "4i", 0.2831, 0, 0.3767], ["Br", "2c", 0, 0, 0.5], ["Br", "4i", 0.4172, 0, 0.7338], ["Br", "8j", 0.2392, 0.1854, 0.2463]], "relaxed_in": "r²SCAN+U+rVV10 (U = 1.7 eV on Mn)", "starting_structure": "a calculated one from the Alexandria database"}, "values": {"curie_temperature_K": null, "mean_field_temperature_K": null, "curie_weiss_temperature_K": 698, "model_keeps_the_order": true, "magnon_bandwidth_meV": null, "mean_spins_with_what_they_induce_μB": {"Mn": 4.5}, "chief_couplings": [{"pair": "Mn–Mn", "distance_Å": 5.11, "neighbours": 1, "J_meV": 180.5}]}, "ground_state": {"method": "r²SCAN+U+rVV10", "program": "dft", "energy_above_hull_meV_per_atom": 115, "magnetic_order": "ferromagnetic", "kind_of_order_is_decided_in_this_method": false}, "notes_on_the_results": {"notes": ["They are fitted to E = −Σ J e·e over pairs of unit vectors, so a positive J favours parallel spins. There are 7 couplings, out to 7.4 Å, which take in those of longer bonds. Of the couplings, 6 are too small to tell from none, and taken as none. The fit misses the energies by 3.7 meV per spin, where those energies span 190 meV per spin. So large a misfit could hide weak couplings that matter, so the results are rough.", "All of one atom's couplings add up to: Mn +181 meV.", "In the model this order is stable against every small turn, so no spiral, canting or other order lies lower.", "In a classical Monte Carlo (UppASD) it is disordered even at a twenty-fifth of the 698 K of mean field, so no ordering temperature or magnons are given. Its couplings of over a twentieth of the strongest join the spins only into small groups.", "The remaining notes are on the crystal's structure and ground state.", "The magnetic order is undecided, since the lowest states are too close to rank with confidence.", "The gap depends on the order: in r²SCAN+U+rVV10 and on the same k-points, another state, with opposed spins and no net moment, has a gap that is 0.24 eV wider."]}, "run_times": {"this_property": ["r²SCAN+U+rVV10 single point, 16 runs (spin-polarised): from 10 s (11 atoms, 64 k-points) to 35 s (22 atoms, 36 k-points) on 16 vCPUs (Intel Xeon), summing to 6.0 min.", "UppASD, classical Heisenberg Monte Carlo temperature scan with the model's ground state and spin waves (2 spins and 1 coupling per cell, supercells of some thousands of spins): 6 s on 16 vCPUs (Intel Xeon).", "Together these used 97 vCPU-minutes."]}}